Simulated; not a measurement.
{"formula": "C4H12CuN2O6", "space_group": "C2/c", "property": "orbital make-up of the electronic states", "method": {"name": "r²SCAN+rVV10, with Löwdin's projections of the states", "program": "our DFT code", "known_error": "In our tests on 61 crystals, our DFT code and VASP agreed within 0.05 eV on a centre and 1 point on a share nine times in ten, but another choice of orbitals often changes a share by 10 to 60% of itself, and typically moves a centre by 0.1 eV, or by 0.3 for an early metal's d and 0.7 for a metal's p."}, "notes": ["Our DFT code projects the states on free atoms' orbitals, made orthogonal by Löwdin's method, and our own script averages over energy, so counts and shares are approximate.", "A shell's centre is the mean energy of the middle 80% of its filled states, over all its element's atoms, and its marks are the means around their 10% and 90% points. Its count includes its share of the bonds, so a formally empty shell has one too.", "What a shell has below the lowest energy that is counted, as in the 2s bands of N, O and F, is left out, so its count can be short.", "Energies are from the valence-band top, and states are counted down to −12 eV. A shell may have gaps between its marks, so its centre is a mean and needn't be a level. Weight in a distant band can pull a mark far out, and the centre too.", "The shares of the highest filled and the lowest empty state are means over any states that are degenerate with them. Those within 0.3 eV can differ, since a flatter band nearby can outweigh that state.", "The rest of the states lies in shells that aren't named, such as most elements' outer s, or in no orbital, as between the atoms. Most metals' empty p shells aren't projected on, so their neighbours' counts and shares take in part of that weight.", "The remaining notes are on the crystal's structure and ground state.", "r²SCAN binds monovalent Cu in oxides too weakly against divalent Cu and the metal, by about 0.1 eV for each Cu atom in our test against measurement. So it makes Cu₂O unstable against CuO and Cu, though the real one is stable.", "Without a U, the gap in r²SCAN+rVV10 of a compound with moments on an open d shell can be several times too narrow.", "r²SCAN+rVV10 can choose the wrong magnetic order, or give one to a crystal that really has none."], "values": {"filled_shells": {"N 2p": {"electrons_per_atom": 4.4, "centre_eV": -5.95, "lower_mark_eV": -7.8, "upper_mark_eV": -2.6}, "H 1s": {"electrons_per_atom": 0.5, "centre_eV": -6.6, "lower_mark_eV": -8.7, "upper_mark_eV": -2.8}, "Cu 3d": {"electrons_per_atom": 9.3, "centre_eV": -1.82, "lower_mark_eV": -4.2, "upper_mark_eV": -0.3}, "C 2p": {"electrons_per_atom": 2.2, "centre_eV": -6.25, "lower_mark_eV": -8.5, "upper_mark_eV": -2.6}, "O 2p": {"electrons_per_atom": 4.7, "centre_eV": -4.12, "lower_mark_eV": -8.3, "upper_mark_eV": -1.4}}, "shares_within_0.3_eV_of_the_valence_band_top_percent": {"Cu 3d": 49, "O 2p": 29, "N 2p": 14, "C 2p": 1, "H 1s": 1, "the rest": 5}, "shares_within_0.3_eV_of_the_conduction_band_bottom_percent": {"Cu 3d": 61, "O 2p": 15, "N 2p": 15, "C 2p": 1, "the rest": 7}, "shares_of_the_highest_filled_state_percent": {"Cu 3d": 42, "O 2p": 31, "N 2p": 20, "C 2p": 1, "H 1s": 1, "the rest": 5}, "shares_of_the_lowest_empty_state_percent": {"Cu 3d": 61, "O 2p": 15, "N 2p": 15, "H 1s": 1, "C 2p": 1, "the rest": 8}}, "structure": {"cell": {"a": 13.846, "b": 5.43, "c": 11.295, "beta": 111.67}, "sites": [["N", "8f", 0.1243, 0.0823, 0.8854], ["H", "8f", 0.0409, 0.2875, 0.1381], ["H", "8f", 0.0581, 0.1404, 0.8967], ["H", "8f", 0.1157, 0.114, 0.7931], ["H", "8f", 0.1503, 0.0152, 0.1363], ["H", "8f", 0.1335, 0.1018, 0.4044], ["H", "8f", 0.1409, 0.4249, 0.2688], ["Cu", "4c", 0.25, 0.25, 0], ["C", "8f", 0.1212, 0.3549, 0.1719], ["C", "8f", 0.1227, 0.4274, 0.5882], ["O", "8f", 0.0774, 0.2346, 0.6029], ["O", "8f", 0.1657, 0.4458, 0.5077], ["O", "8f", 0.191, 0.1663, 0.1702]], "relaxed_in": "r²SCAN+rVV10", "starting_structure": "a measured one from the Crystallography Open Database"}, "ground_state": {"method": "r²SCAN+rVV10", "program": "our DFT code", "energy_above_hull_meV_per_atom": 125, "magnetic_order": "antiferromagnetic"}, "notes_on_the_results": {"notes": ["The remaining notes are on the crystal's structure and ground state.", "Its volume ends 7% smaller than in the measured structure from which it began. The calculation leaves out thermal and zero-point expansion."]}, "run_times": {"this_property": ["Our DFT code, r²SCAN+rVV10 single point with density of states (100 atoms, 45 k-points, 300-point k-mesh for the density of states, spin-polarised): 8.0 min on 16 vCPUs (AMD EPYC)."]}}